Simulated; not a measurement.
{"formula": "Rb3HgF6", "space_group": "P2_1/c", "property": "electric field gradients and quadrupole couplings", "method": {"name": "r²SCAN", "program": "dft", "known_error": "These runs use the DFT code's usual PAW data, as the ground state did."}, "notes": ["The gradients are for atoms at rest. Vzz is the tensor's principal value of largest size. A coupling is the size of eQVzz/h, for the isotope's tabulated quadrupole moment Q (Stone, IAEA, INDC(NDS)-0833, 2021). A site's number counts its element's sites in the structure's order.", "Spin–orbit coupling is left out, which can move the gradients at and beside Hg. In our tests it moved some heavy elements' by next to nothing, and Bi's in Bi₂Se₃ by over half.", "We haven't compared a gradient at Hg with measurement, so the known error doesn't cover it.", "The gradients are those of the magnetic state, whose order, uneven filling of the orbitals or slight distortion can give a site a gradient or an asymmetry that the structure's symmetry forbids. Where it makes a site's atoms differ, the largest is given. An NQR line leaves out the hyperfine field of that order, which would split it.", "The remaining notes are on the crystal's structure and ground state.", "r²SCAN can choose the wrong magnetic order, or give one to a crystal that really has none."], "caution": "Some of these results are doubtful; see the notes after them.", "values": {"sites": {"Rb1": {"Vzz_1e21_V_per_m2": -4.98, "asymmetry": 0.55, "isotope": "87Rb", "quadrupole_coupling_size_MHz": 16.1, "highest_NQR_line_MHz": 8.42}, "Rb2": {"Vzz_1e21_V_per_m2": -2.97, "asymmetry": 1.0, "isotope": "87Rb", "quadrupole_coupling_size_MHz": 9.6, "highest_NQR_line_MHz": 5.53}, "Hg": {"Vzz_1e21_V_per_m2": -22.7, "asymmetry": 0.18, "Vzz_axis": "at 88° to its shortest bond (to F)", "isotope": "201Hg", "quadrupole_coupling_size_MHz": 212, "highest_NQR_line_MHz": 107}, "F1": {"Vzz_1e21_V_per_m2": 16.0, "asymmetry": 0.04}, "F2": {"Vzz_1e21_V_per_m2": 4.69, "asymmetry": 0.18}, "F3": {"Vzz_1e21_V_per_m2": 17.2, "asymmetry": 0.01}}}, "structure": {"cell": {"a": 6.556, "b": 6.898, "c": 11.149, "beta": 125.24}, "sites": [["Rb", "2a", 0, 0, 0], ["Rb", "4e", 0.2231, 0.0535, 0.7474], ["Hg", "2d", 0.5, 0, 0.5], ["F", "4e", 0.2046, 0.1779, 0.462], ["F", "4e", 0.2304, 0.7322, 0.4195], ["F", "4e", 0.3966, 0.0562, 0.2875]], "relaxed_in": "r²SCAN", "starting_structure": "a calculated one from the Alexandria database"}, "ground_state": {"method": "r²SCAN", "program": "dft", "energy_above_hull_meV_per_atom": 0, "magnetic_order": "antiferromagnetic", "kind_of_order_is_decided_in_this_method": false}, "notes_on_the_results": {"notes": ["Where the asymmetry is near 1, Vzz's sign and axis say little.", "The remaining notes are on the crystal's structure and ground state.", "The magnetic order is undecided, since the lowest states are too close to rank with confidence.", "The gap depends on the order: in r²SCAN and on the same k-points, another state, with a net moment of 1.0 μB per formula unit, has a gap that is 0.13 eV narrower.", "The ground state's band edges weren't searched for again with spin–orbit coupling, so its gap with that may be too wide.", "In r²SCAN, a gap as narrow as this crystal's is often half the real one, or less."]}, "run_times": {"this_property": ["r²SCAN single point with electric field gradients (40 atoms, 48 k-points, spin-polarised): 40 s on 16 vCPUs (Intel Xeon)."]}}